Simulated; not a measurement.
{"formula": "HfRuIrAl", "space_group": "F-43m", "property": "spin–orbit splittings at the band edges", "method": {"name": "r²SCAN with spin–orbit coupling", "program": "dft", "known_error": "In our tests on 11 semiconductors with no atom heavier than tellurium, r²SCAN's split-off energies were typically 5% under the measured ones (in Carrier and Wei, arXiv:cond-mat/0403409), while its gaps are usually too narrow, and its spin splittings have had only one test against measurement (Sakano et al., arXiv:1205.3005)."}, "notes": ["The bands, and so the gap, were made self-consistent with spin–orbit coupling, with no atom moved.", "Coordinates of k are in the reciprocal axes of the conventional cell.", "The remaining notes are on the crystal's structure and ground state.", "The ground state's two gaps alone don't show whether spin–orbit coupling has inverted the bands.", "In an intermetallic compound, boride, carbide or silicide of a transition metal, the gap in r²SCAN can be too wide as well as too narrow."], "caution": "Some of these results are doubtful; see the notes after them.", "values": {"r²SCAN_gap_without_the_coupling_eV": 0.16, "r²SCAN_gap_with_the_coupling_eV": 0.08, "valence_top_at": "near k = (0.03, 0.01, 0)", "conduction_bottom_at": "near k = (0.86, 0, 0)", "valence_split_off_energy_eV": 0.31, "valence_spin_splitting_meV": 32, "conduction_spin_splitting_meV": 0, "conduction_spin_splitting_coefficient_α_eV_Å": 0.33}, "structure": {"cell": {"a": 6.249}, "sites": [["Hf", "4a", 0, 0, 0], ["Ru", "4c", 0.25, 0.25, 0.25], ["Ir", "4d", 0.75, 0.75, 0.75], ["Al", "4b", 0.5, 0.5, 0.5]], "relaxed_in": "r²SCAN", "starting_structure": "a calculated one from the Alexandria database"}, "ground_state": {"method": "r²SCAN", "program": "dft", "energy_above_hull_meV_per_atom": 0, "magnetic_order": "none"}, "notes_on_the_results": {"notes": ["In so narrow a gap the coupling may have inverted the bands, which this calculation doesn't check.", "r²SCAN's gap with the coupling, 0.08 eV, is well under HSE06's with spin–orbit coupling, 0.49, which can make the spin splittings many times too large.", "Without the coupling, the valence edge at Γ is a threefold level. With it, the edge there is fourfold, counting spins, and a twofold level lies 309 meV lower, which is the split-off energy.", "Without the coupling, the conduction edge isn't a threefold level that lies clear of the other bands, so it gets no split-off energy.", "Spins at the valence edge: the band's two branches lie 32 meV apart. The edge lies 0.031 Å⁻¹ from Γ, where time reversal makes them meet, and 36 meV higher than the band there. That is more than the splitting, so the edge has been moved by something else, and no linear coefficient describes it.", "Spins at the conduction edge: the band's two branches lie within 1 meV of each other. Near X they part by 2αk, with a linear coefficient α of 0.33 eV Å across [1 0 0] and next to nothing along it. The spins turn the opposite way to k as k goes round the point, in Dresselhaus's pattern. Their component along any one axis makes up at most 50% of their squared length, with each direction of k weighted by its splitting squared. By the same measure, Rashba's pattern makes up 0%. The points that are equivalent to it, or nearly, have other axes, and over them all the share is 33%."]}, "run_times": {"this_property": ["r²SCAN+SOC single point with band energies (4 atoms, 6×6×6 k-mesh, with a search for the band edges over many further k-points): 16 s on 4 vCPUs (AMD EPYC)."]}}